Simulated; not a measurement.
{"material": "amorphous Ge₀.₇Si₀.₃O₂ on GaN", "family": "amorphous insulators on GaN and silicon carbide", "design": {"channel": "GaN", "host": "Ge", "guest": "Si", "share": 0.3, "nitrogen": 0}, "what": "one periodic stack of amorphous Ge₀.₇Si₀.₃O₂ and GaN(0001), with two interfaces", "formula": "Ga120Ge28H18N120O89Si12", "method": "Quenched from the melt with the learned potential PET-MAD, and partly relaxed in r²SCAN with the channel's inner planes held. The barriers use this stack's line-up, HSE06 edges for the channel, and dielectric-dependent PBE0 edges for the vibrating glass. The channel is two mirrored halves, whose backs are capped with hydrogen and face each other across a gap.", "check_against_measurements": {"summary": "Barriers for holes were compared with 18 photoemission values from three groups, mostly of simple oxides on GaN. A change of insulator within one group's values was 0.63 eV off, against 1.03 eV for predicting no change, but among the metal oxides alone it was hardly better than predicting no change. Barriers for electrons failed the same check (1.6 eV off, no better than no change), and oxynitrides, the interface's own dipole and the other properties are unchecked.", "properties": {"barrier for holes": {"bar": "missed, with an error in a change of 0.63 eV, where 0.5 was allowed and predicting no change gives 1.03", "least_change_taken_as_resolved": "0.65 eV"}}, "failed": {"barrier for electrons": "an error in a change of 1.63 eV, against a bar of 0.50 and 1.60 for predicting no change"}}, "caveats": ["The hybrid's gaps of these glasses can miss those of real films by about 2 eV either way. Silica's is 9.9 eV against a measured 8.9 (Afanas'ev and Stesmans, 2000), and MgO's barriers on GaN are 2.3 eV for holes and 0.1 for electrons, against a measured 1.2 and 2.8 (Supardan and colleagues, 2019)."], "caution": "Some of these results are doubtful; see the notes after them.", "quench_ps": 14.4, "barriers_ev": {"electrons": 2.391, "holes": 1.9}, "r2scan_gap_at_one_k_point_ev": 2.184, "largest_force_left_ev_angstrom": 0.093, "structure_from_learned_potential": {"lattice_angstrom": [[9.567, 5.524, 0.0], [-9.567, 5.524, 0.0], [0.0, 0.0, 48.614]], "sites_fractional": [["Ga", 0.998, 0.5034, 0.5756], ["Ga", 0.1736, 0.839, 0.578], ["Ga", 0.9855, 0.9897, 0.5776], ["Ga", 0.1428, 0.3166, 0.5777], ["Ga", 0.3307, 0.6638, 0.5718], ["Ga", 0.3419, 0.174, 0.5793], ["Ga", 0.5035, 0.5092, 0.5755], ["Ga", 0.6824, 0.8469, 0.5798], ["Ga", 0.5179, 0.0017, 0.5766], ["Ga", 0.6684, 0.341, 0.5753], ["Ga", 0.8365, 0.6689, 0.5758], ["Ga", 0.8379, 0.1648, 0.5773], ["N", 0.1679, 0.6699, 0.5637], ["N", 0.3469, 0.0075, 0.5658], ["N", 0.1644, 0.1599, 0.5669], ["N", 0.3224, 0.4903, 0.5661], ["N", 0.5002, 0.8265, 0.564], ["N", 0.5012, 0.3394, 0.5633], ["N", 0.6705, 0.6754, 0.5637], ["N", 0.8363, 0.0054, 0.5611], ["N", 0.6736, 0.1763, 0.5642], ["N", 0.8333, 0.5027, 0.5622], ["N", 0.008, 0.8365, 0.5638], ["N", 0.9972, 0.3389, 0.562], ["Ga", 0.1655, 0.6672, 0.5231], ["Ga", 0.3354, 0.0015, 0.5247], ["Ga", 0.1661, 0.1648, 0.5249], ["Ga", 0.3315, 0.4972, 0.5236], ["Ga", 0.5019, 0.8337, 0.5234], ["Ga", 0.5, 0.3334, 0.5235], ["Ga", 0.668, 0.6692, 0.5239], ["Ga", 0.8335, 0.0004, 0.5227], ["Ga", 0.6686, 0.1685, 0.5237], ["Ga", 0.8332, 0.5003, 0.5229], ["Ga", 0.0013, 0.8343, 0.5238], ["Ga", 0.9993, 0.3335, 0.523], ["N", 0.0, 0.5, 0.5106], ["N", 0.1667, 0.8333, 0.5106], ["N", 0.0, 0.0, 0.5106], ["N", 0.1667, 0.3333, 0.5106], ["N", 0.3333, 0.6667, 0.5106], ["N", 0.3333, 0.1667, 0.5106], ["N", 0.5, 0.5, 0.5106], ["N", 0.6667, 0.8333, 0.5106], ["N", 0.5, 0.0, 0.5106], ["N", 0.6667, 0.3333, 0.5106], ["N", 0.8333, 0.6667, 0.5106], ["N", 0.8333, 0.1667, 0.5106], ["Ga", 0.0, 0.5, 0.4703], ["Ga", 0.1667, 0.8333, 0.4703], ["Ga", 0.0, 0.0, 0.4703], ["Ga", 0.1667, 0.3333, 0.4703], ["Ga", 0.3333, 0.6667, 0.4703], ["Ga", 0.3333, 0.1667, 0.4703], ["Ga", 0.5, 0.5, 0.4703], ["Ga", 0.6667, 0.8333, 0.4703], ["Ga", 0.5, 0.0, 0.4703], ["Ga", 0.6667, 0.3333, 0.4703], ["Ga", 0.8333, 0.6667, 0.4703], ["Ga", 0.8333, 0.1667, 0.4703], ["N", 0.1667, 0.6667, 0.4571], ["N", 0.3333, 1.0, 0.4571], ["N", 0.1667, 0.1667, 0.4571], ["N", 0.3333, 0.5, 0.4571], ["N", 0.5, 0.8333, 0.4571], ["N", 0.5, 0.3333, 0.4571], ["N", 0.6667, 0.6667, 0.4571], ["N", 0.8333, 1.0, 0.4571], ["N", 0.6667, 0.1667, 0.4571], ["N", 0.8333, 0.5, 0.4571], ["N", 0.0, 0.8333, 0.4571], ["N", 1.0, 0.3333, 0.4571], ["Ga", 0.1667, 0.6667, 0.4169], ["Ga", 0.3333, 1.0, 0.4169], ["Ga", 0.1667, 0.1667, 0.4169], ["Ga", 0.3333, 0.5, 0.4169], ["Ga", 0.5, 0.8333, 0.4169], ["Ga", 0.5, 0.3333, 0.4169], ["Ga", 0.6667, 0.6667, 0.4169], ["Ga", 0.8333, 1.0, 0.4169], ["Ga", 0.6667, 0.1667, 0.4169], ["Ga", 0.8333, 0.5, 0.4169], ["Ga", 0.0, 0.8333, 0.4169], ["Ga", 1.0, 0.3333, 0.4169], ["N", 0.0, 0.5, 0.4037], ["N", 0.1667, 0.8333, 0.4037], ["N", 0.0, 0.0, 0.4037], ["N", 0.1667, 0.3333, 0.4037], ["N", 0.3333, 0.6667, 0.4037], ["N", 0.3333, 0.1667, 0.4037], ["N", 0.5, 0.5, 0.4037], ["N", 0.6667, 0.8333, 0.4037], ["N", 0.5, 0.0, 0.4037], ["N", 0.6667, 0.3333, 0.4037], ["N", 0.8333, 0.6667, 0.4037], ["N", 0.8333, 0.1667, 0.4037], ["Ga", 0.0, 0.5, 0.3635], ["Ga", 0.1667, 0.8333, 0.3635], ["Ga", 0.0, 0.0, 0.3635], ["Ga", 0.1667, 0.3333, 0.3635], ["Ga", 0.3333, 0.6667, 0.3635], ["Ga", 0.3333, 0.1667, 0.3635], ["Ga", 0.5, 0.5, 0.3635], ["Ga", 0.6667, 0.8333, 0.3635], ["Ga", 0.5, 0.0, 0.3635], ["Ga", 0.6667, 0.3333, 0.3635], ["Ga", 0.8333, 0.6667, 0.3635], ["Ga", 0.8333, 0.1667, 0.3635], ["N", 0.1667, 0.6667, 0.3503], ["N", 0.3333, 1.0, 0.3503], ["N", 0.1667, 0.1667, 0.3503], ["N", 0.3333, 0.5, 0.3503], ["N", 0.5, 0.8333, 0.3503], ["N", 0.5, 0.3333, 0.3503], ["N", 0.6667, 0.6667, 0.3503], ["N", 0.8333, 1.0, 0.3503], ["N", 0.6667, 0.1667, 0.3503], ["N", 0.8333, 0.5, 0.3503], ["N", 0.0, 0.8333, 0.3503], ["N", 1.0, 0.3333, 0.3503], ["H", 0.3333, 1.0, 0.3293], ["H", 0.1667, 0.1667, 0.3293], ["H", 0.3333, 0.5, 0.3293], ["H", 0.5, 0.8333, 0.3293], ["H", 0.6667, 0.6667, 0.3293], ["H", 0.6667, 0.1667, 0.3293], ["H", 0.8333, 0.5, 0.3293], ["H", 0.0, 0.8333, 0.3293], ["H", 1.0, 0.3333, 0.3293], ["Ga", 0.0017, 0.4991, 0.0008], ["Ga", 0.1665, 0.837, 0.0065], ["Ga", 0.0119, 0.0082, 0.9962], ["Ga", 0.1671, 0.3317, 0.0025], ["Ga", 0.3379, 0.6705, 0.0035], ["Ga", 0.3375, 0.1683, 0.9997], ["Ga", 0.4932, 0.4941, 0.9974], ["Ga", 0.6723, 0.8362, 0.0018], ["Ga", 0.5015, 0.0006, 0.9988], ["Ga", 0.6656, 0.3294, 0.9967], ["Ga", 0.8358, 0.6628, 0.9993], ["Ga", 0.8351, 0.17, 0.0009], ["N", 0.1661, 0.6682, 0.0133], ["N", 0.3365, 0.9992, 0.0139], ["N", 0.172, 0.167, 0.0138], ["N", 0.3333, 0.5017, 0.0139], ["N", 0.5034, 0.8363, 0.0145], ["N", 0.5034, 0.3351, 0.0124], ["N", 0.666, 0.6618, 0.0113], ["N", 0.8437, 0.0048, 0.0122], ["N", 0.6647, 0.1654, 0.0127], ["N", 0.8329, 0.4936, 0.0126], ["N", 0.9985, 0.8356, 0.013], ["N", 0.0023, 0.3367, 0.0152], ["Ga", 0.1659, 0.6654, 0.0544], ["Ga", 0.3358, 0.0018, 0.0541], ["Ga", 0.167, 0.1655, 0.0533], ["Ga", 0.3339, 0.4994, 0.0538], ["Ga", 0.5012, 0.8351, 0.054], ["Ga", 0.5011, 0.334, 0.0524], ["Ga", 0.6658, 0.6648, 0.0524], ["Ga", 0.8362, 0.0017, 0.0527], ["Ga", 0.6663, 0.1672, 0.0527], ["Ga", 0.8323, 0.4978, 0.0528], ["Ga", 0.9979, 0.8342, 0.0536], ["Ga", 0.0002, 0.3336, 0.0542], ["N", 0.0, 0.5, 0.0666], ["N", 0.1667, 0.8333, 0.0666], ["N", 0.0, 0.0, 0.0666], ["N", 0.1667, 0.3333, 0.0666], ["N", 0.3333, 0.6667, 0.0666], ["N", 0.3333, 0.1667, 0.0666], ["N", 0.5, 0.5, 0.0666], ["N", 0.6667, 0.8333, 0.0666], ["N", 0.5, 0.0, 0.0666], ["N", 0.6667, 0.3333, 0.0666], ["N", 0.8333, 0.6667, 0.0666], ["N", 0.8333, 0.1667, 0.0666], ["Ga", 0.0, 0.5, 0.1068], ["Ga", 0.1667, 0.8333, 0.1068], ["Ga", 0.0, 0.0, 0.1068], ["Ga", 0.1667, 0.3333, 0.1068], ["Ga", 0.3333, 0.6667, 0.1068], ["Ga", 0.3333, 0.1667, 0.1068], ["Ga", 0.5, 0.5, 0.1068], ["Ga", 0.6667, 0.8333, 0.1068], ["Ga", 0.5, 0.0, 0.1068], ["Ga", 0.6667, 0.3333, 0.1068], ["Ga", 0.8333, 0.6667, 0.1068], ["Ga", 0.8333, 0.1667, 0.1068], ["N", 0.1667, 0.6667, 0.12], ["N", 0.3333, 1.0, 0.12], ["N", 0.1667, 0.1667, 0.12], ["N", 0.3333, 0.5, 0.12], ["N", 0.5, 0.8333, 0.12], ["N", 0.5, 0.3333, 0.12], ["N", 0.6667, 0.6667, 0.12], ["N", 0.8333, 1.0, 0.12], ["N", 0.6667, 0.1667, 0.12], ["N", 0.8333, 0.5, 0.12], ["N", 0.0, 0.8333, 0.12], ["N", 1.0, 0.3333, 0.12], ["Ga", 0.1667, 0.6667, 0.1603], ["Ga", 0.3333, 1.0, 0.1603], ["Ga", 0.1667, 0.1667, 0.1603], ["Ga", 0.3333, 0.5, 0.1603], ["Ga", 0.5, 0.8333, 0.1603], ["Ga", 0.5, 0.3333, 0.1603], ["Ga", 0.6667, 0.6667, 0.1603], ["Ga", 0.8333, 1.0, 0.1603], ["Ga", 0.6667, 0.1667, 0.1603], ["Ga", 0.8333, 0.5, 0.1603], ["Ga", 0.0, 0.8333, 0.1603], ["Ga", 1.0, 0.3333, 0.1603], ["N", 0.0, 0.5, 0.1734], ["N", 0.1667, 0.8333, 0.1734], ["N", 0.0, 0.0, 0.1734], ["N", 0.1667, 0.3333, 0.1734], ["N", 0.3333, 0.6667, 0.1734], ["N", 0.3333, 0.1667, 0.1734], ["N", 0.5, 0.5, 0.1734], ["N", 0.6667, 0.8333, 0.1734], ["N", 0.5, 0.0, 0.1734], ["N", 0.6667, 0.3333, 0.1734], ["N", 0.8333, 0.6667, 0.1734], ["N", 0.8333, 0.1667, 0.1734], ["Ga", 0.0, 0.5, 0.2137], ["Ga", 0.1667, 0.8333, 0.2137], ["Ga", 0.0, 0.0, 0.2137], ["Ga", 0.1667, 0.3333, 0.2137], ["Ga", 0.3333, 0.6667, 0.2137], ["Ga", 0.3333, 0.1667, 0.2137], ["Ga", 0.5, 0.5, 0.2137], ["Ga", 0.6667, 0.8333, 0.2137], ["Ga", 0.5, 0.0, 0.2137], ["Ga", 0.6667, 0.3333, 0.2137], ["Ga", 0.8333, 0.6667, 0.2137], ["Ga", 0.8333, 0.1667, 0.2137], ["N", 0.1667, 0.6667, 0.2269], ["N", 0.3333, 1.0, 0.2269], ["N", 0.1667, 0.1667, 0.2269], ["N", 0.3333, 0.5, 0.2269], ["N", 0.5, 0.8333, 0.2269], ["N", 0.5, 0.3333, 0.2269], ["N", 0.6667, 0.6667, 0.2269], ["N", 0.8333, 1.0, 0.2269], ["N", 0.6667, 0.1667, 0.2269], ["N", 0.8333, 0.5, 0.2269], ["N", 0.0, 0.8333, 0.2269], ["N", 1.0, 0.3333, 0.2269], ["H", 0.3333, 1.0, 0.2478], ["H", 0.1667, 0.1667, 0.2478], ["H", 0.3333, 0.5, 0.2478], ["H", 0.5, 0.8333, 0.2478], ["H", 0.6667, 0.6667, 0.2478], ["H", 0.6667, 0.1667, 0.2478], ["H", 0.8333, 0.5, 0.2478], ["H", 0.0, 0.8333, 0.2478], ["H", 1.0, 0.3333, 0.2478], ["O", 0.4201, 0.2339, 0.709], ["O", 0.286, 0.3999, 0.8397], ["O", 0.967, 0.761, 0.9168], ["Si", 0.9674, 0.4603, 0.7476], ["Si", 0.3464, 0.4199, 0.9329], ["Ge", 0.3244, 0.5687, 0.8336], ["Ge", 0.6224, 0.6326, 0.852], ["O", 0.2146, 0.9732, 0.9166], ["O", 0.5362, 0.6603, 0.6837], ["O", 0.1135, 0.7047, 0.6661], ["Si", 0.4365, 0.9745, 0.6731], ["Ge", 0.5195, 0.2921, 0.8669], ["O", 0.6553, 0.1753, 0.796], ["Ge", 0.3566, 0.3386, 0.721], ["O", 0.5529, 0.7657, 0.6319], ["O", 0.6644, 0.9999, 0.6017], ["O", 0.2198, 0.7763, 0.774], ["Ge", 0.646, 0.946, 0.6373], ["Ge", 0.6167, 0.6388, 0.7122], ["O", 0.6713, 0.3698, 0.6148], ["O", 0.5378, 0.4542, 0.6601], ["O", 0.9545, 0.4592, 0.8771], ["O", 0.6796, 0.7893, 0.7322], ["O", 0.4989, 0.6778, 0.8416], ["O", 0.8397, 0.8734, 0.778], ["Si", 0.1954, 0.86, 0.7488], ["O", 0.4663, 0.5021, 0.9091], ["O", 0.7847, 0.5024, 0.9181], ["O", 0.5209, 0.2759, 0.9027], ["O", 0.8511, 0.5356, 0.6614], ["O", 0.8471, 0.8771, 0.6059], ["O", 0.5205, 0.7845, 0.9176], ["Ge", 0.2246, 0.7075, 0.692], ["O", 0.9933, 0.4986, 0.6128], ["Ge", 0.9239, 0.1503, 0.8396], ["Ge", 0.9291, 0.2113, 0.6401], ["O", 0.0483, 0.0032, 0.9594], ["O", 0.7145, 0.6861, 0.9374], ["O", 0.9013, 0.2869, 0.826], ["O", 0.2526, 0.2574, 0.7497], ["O", 0.4889, 0.5008, 0.7321], ["O", 0.2112, 0.7992, 0.72], ["Ge", 0.2669, 0.648, 0.7688], ["Ge", 0.6649, 0.3266, 0.9249], ["O", 0.0683, 0.6099, 0.8262], ["Ge", 0.5164, 0.3741, 0.6288], ["O", 0.8926, 0.6474, 0.9653], ["O", 0.8755, 0.2925, 0.7532], ["O", 0.4246, 0.457, 0.9623], ["Ge", 0.2078, 0.0924, 0.9408], ["Si", 0.2129, 0.607, 0.9434], ["Ge", 0.5207, 0.8507, 0.9501], ["O", 0.3426, 0.1904, 0.8576], ["O", 0.393, 0.8143, 0.6796], ["O", 0.9837, 0.2005, 0.6057], ["O", 0.5328, 0.5264, 0.6125], ["O", 0.496, 0.9848, 0.9607], ["O", 0.8982, 0.1636, 0.8746], ["O", 0.0093, 0.8744, 0.6454], ["O", 0.0783, 0.3234, 0.6569], ["Si", 0.5435, 0.6198, 0.6506], ["Si", 0.985, 0.8733, 0.7788], ["O", 0.0689, 0.4965, 0.9619], ["O", 0.1203, 0.2911, 0.9664], ["Ge", 0.5971, 0.6769, 0.9126], ["O", 0.1315, 0.5077, 0.7511], ["O", 0.8639, 0.6532, 0.6125], ["O", 0.6934, 0.7253, 0.8823], ["Si", 0.1257, 0.8077, 0.9096], ["O", 0.8176, 0.036, 0.651], ["Ge", 0.2584, 0.2355, 0.8324], ["Si", 0.552, 0.2134, 0.7125], ["Si", 0.8581, 0.7755, 0.6306], ["Ge", 0.9384, 0.5969, 0.8043], ["O", 0.3586, 0.5297, 0.6465], ["O", 0.1993, 0.542, 0.6956], ["O", 0.2606, 0.5081, 0.929], ["O", 0.0743, 0.1376, 0.8349], ["O", 0.9398, 0.5048, 0.7172], ["O", 0.3409, 0.1311, 0.9639], ["Ge", 0.5864, 0.8356, 0.7543], ["Si", 0.8375, 0.6474, 0.9346], ["O", 0.737, 0.232, 0.9099], ["O", 0.8538, 0.2337, 0.9655], ["O", 0.3046, 0.027, 0.7544], ["O", 0.7816, 0.463, 0.8178], ["O", 0.3018, 0.9888, 0.664], ["O", 0.656, 0.0141, 0.7489], ["Ge", 0.7003, 0.1773, 0.7616], ["O", 0.6811, 0.3208, 0.6935], ["O", 0.577, 0.4597, 0.8539], ["O", 0.2482, 0.6053, 0.8614], ["O", 0.0988, 0.0317, 0.7868], ["O", 0.6295, 0.2351, 0.8518], ["O", 0.3462, 0.2326, 0.8021], ["O", 0.3444, 0.7034, 0.9648], ["O", 0.7436, 0.7174, 0.8259], ["Ge", 0.8442, 0.4422, 0.6325], ["O", 0.1298, 0.7647, 0.8776], ["O", 0.9293, 0.5426, 0.7705], ["O", 0.5814, 0.8055, 0.7899], ["O", 0.0372, 0.8366, 0.7504], ["O", 0.7248, 0.7089, 0.6498], ["O", 0.4088, 0.7258, 0.7462], ["O", 0.9756, 0.7681, 0.8029], ["Ge", 0.7362, 0.8485, 0.8071], ["O", 0.8097, 0.2708, 0.6403], ["Si", 0.0062, 0.3199, 0.9525], ["Ge", 0.742, 0.2901, 0.8233], ["Ge", 0.2369, 0.4437, 0.6722], ["O", 0.0108, 0.318, 0.9198], ["O", 0.6007, 0.2351, 0.7443], ["Ge", 0.0925, 0.6075, 0.8615], ["O", 0.2558, 0.2551, 0.9245], ["O", 0.5469, 0.0204, 0.6479], ["O", 0.181, 0.7137, 0.9271], ["O", 0.2152, 0.8461, 0.614], ["O", 0.7839, 0.9969, 0.8268], ["O", 0.2882, 0.5818, 0.7994], ["O", 0.7607, 0.6132, 0.7093], ["O", 0.2514, 0.3282, 0.6941], ["Ge", 0.1568, 0.854, 0.6466], ["Ge", 0.2608, 0.1399, 0.7721], ["O", 0.5076, 0.0611, 0.7006], ["Ge", 0.8967, 0.2971, 0.8933], ["Ge", 0.806, 0.4959, 0.696], ["O", 0.3768, 0.2201, 0.6163], ["O", 0.6625, 0.8562, 0.9653], ["O", 0.6354, 0.3199, 0.9598]]}, "structure_after_r2scan": {"lattice_angstrom": [[9.567, 5.524, 0.0], [-9.567, 5.524, 0.0], [0.0, 0.0, 48.614]], "sites_fractional": [["Ga", 0.9955, 0.5019, 0.5765], ["Ga", 0.1715, 0.8386, 0.5785], ["Ga", 0.9824, 0.989, 0.578], ["Ga", 0.1424, 0.3164, 0.5776], ["Ga", 0.3294, 0.6632, 0.5722], ["Ga", 0.3408, 0.1727, 0.5796], ["Ga", 0.502, 0.5069, 0.5754], ["Ga", 0.68, 0.8462, 0.5796], ["Ga", 0.516, 0.9999, 0.5774], ["Ga", 0.6678, 0.3399, 0.5762], ["Ga", 0.8346, 0.6685, 0.5766], ["Ga", 0.837, 0.1645, 0.5774], ["N", 0.1655, 0.6687, 0.5642], ["N", 0.3454, 0.006, 0.5661], ["N", 0.163, 0.1593, 0.5671], ["N", 0.3216, 0.4901, 0.5658], ["N", 0.4983, 0.8258, 0.5637], ["N", 0.5009, 0.3375, 0.5633], ["N", 0.6688, 0.6742, 0.5637], ["N", 0.8339, 0.0046, 0.5611], ["N", 0.6724, 0.1747, 0.5646], ["N", 0.8317, 0.5023, 0.5627], ["N", 0.0057, 0.8362, 0.564], ["N", 0.9971, 0.339, 0.5621], ["Ga", 0.165, 0.667, 0.5236], ["Ga", 0.3354, 0.0013, 0.525], ["Ga", 0.1658, 0.1646, 0.525], ["Ga", 0.3313, 0.4972, 0.5238], ["Ga", 0.5016, 0.8335, 0.5234], ["Ga", 0.5002, 0.3332, 0.5237], ["Ga", 0.6681, 0.6691, 0.524], ["Ga", 0.8333, 0.0004, 0.5227], ["Ga", 0.6684, 0.1684, 0.5241], ["Ga", 0.8329, 0.5003, 0.5233], ["Ga", 0.0009, 0.8341, 0.5241], ["Ga", 0.9993, 0.3339, 0.5231], ["N", 0.0, 0.5, 0.5106], ["N", 0.1667, 0.8333, 0.5106], ["N", 0.0, 0.0, 0.5106], ["N", 0.1667, 0.3333, 0.5106], ["N", 0.3333, 0.6667, 0.5106], ["N", 0.3333, 0.1667, 0.5106], ["N", 0.5, 0.5, 0.5106], ["N", 0.6667, 0.8333, 0.5106], ["N", 0.5, 0.0, 0.5106], ["N", 0.6667, 0.3333, 0.5106], ["N", 0.8333, 0.6667, 0.5106], ["N", 0.8333, 0.1667, 0.5106], ["Ga", 0.0, 0.5, 0.4703], ["Ga", 0.1667, 0.8333, 0.4703], ["Ga", 0.0, 0.0, 0.4703], ["Ga", 0.1667, 0.3333, 0.4703], ["Ga", 0.3333, 0.6667, 0.4703], ["Ga", 0.3333, 0.1667, 0.4703], ["Ga", 0.5, 0.5, 0.4703], ["Ga", 0.6667, 0.8333, 0.4703], ["Ga", 0.5, 0.0, 0.4703], ["Ga", 0.6667, 0.3333, 0.4703], ["Ga", 0.8333, 0.6667, 0.4703], ["Ga", 0.8333, 0.1667, 0.4703], ["N", 0.1667, 0.6667, 0.4571], ["N", 0.3333, 1.0, 0.4571], ["N", 0.1667, 0.1667, 0.4571], ["N", 0.3333, 0.5, 0.4571], ["N", 0.5, 0.8333, 0.4571], ["N", 0.5, 0.3333, 0.4571], ["N", 0.6667, 0.6667, 0.4571], ["N", 0.8333, 1.0, 0.4571], ["N", 0.6667, 0.1667, 0.4571], ["N", 0.8333, 0.5, 0.4571], ["N", 0.0, 0.8333, 0.4571], ["N", 1.0, 0.3333, 0.4571], ["Ga", 0.1667, 0.6667, 0.4169], ["Ga", 0.3333, 1.0, 0.4169], ["Ga", 0.1667, 0.1667, 0.4169], ["Ga", 0.3333, 0.5, 0.4169], ["Ga", 0.5, 0.8333, 0.4169], ["Ga", 0.5, 0.3333, 0.4169], ["Ga", 0.6667, 0.6667, 0.4169], ["Ga", 0.8333, 1.0, 0.4169], ["Ga", 0.6667, 0.1667, 0.4169], ["Ga", 0.8333, 0.5, 0.4169], ["Ga", 0.0, 0.8333, 0.4169], ["Ga", 1.0, 0.3333, 0.4169], ["N", 0.0, 0.5, 0.4037], ["N", 0.1667, 0.8333, 0.4037], ["N", 0.0, 0.0, 0.4037], ["N", 0.1667, 0.3333, 0.4037], ["N", 0.3333, 0.6667, 0.4037], ["N", 0.3333, 0.1667, 0.4037], ["N", 0.5, 0.5, 0.4037], ["N", 0.6667, 0.8333, 0.4037], ["N", 0.5, 0.0, 0.4037], ["N", 0.6667, 0.3333, 0.4037], ["N", 0.8333, 0.6667, 0.4037], ["N", 0.8333, 0.1667, 0.4037], ["Ga", 0.0, 0.5, 0.3635], ["Ga", 0.1667, 0.8333, 0.3635], ["Ga", 0.0, 0.0, 0.3635], ["Ga", 0.1667, 0.3333, 0.3635], ["Ga", 0.3333, 0.6667, 0.3635], ["Ga", 0.3333, 0.1667, 0.3635], ["Ga", 0.5, 0.5, 0.3635], ["Ga", 0.6667, 0.8333, 0.3635], ["Ga", 0.5, 0.0, 0.3635], ["Ga", 0.6667, 0.3333, 0.3635], ["Ga", 0.8333, 0.6667, 0.3635], ["Ga", 0.8333, 0.1667, 0.3635], ["N", 0.1667, 0.6667, 0.3503], ["N", 0.3333, 1.0, 0.3503], ["N", 0.1667, 0.1667, 0.3503], ["N", 0.3333, 0.5, 0.3503], ["N", 0.5, 0.8333, 0.3503], ["N", 0.5, 0.3333, 0.3503], ["N", 0.6667, 0.6667, 0.3503], ["N", 0.8333, 1.0, 0.3503], ["N", 0.6667, 0.1667, 0.3503], ["N", 0.8333, 0.5, 0.3503], ["N", 0.0, 0.8333, 0.3503], ["N", 1.0, 0.3333, 0.3503], ["H", 0.3333, 1.0, 0.3293], ["H", 0.1667, 0.1667, 0.3293], ["H", 0.3333, 0.5, 0.3293], ["H", 0.5, 0.8333, 0.3293], ["H", 0.6667, 0.6667, 0.3293], ["H", 0.6667, 0.1667, 0.3293], ["H", 0.8333, 0.5, 0.3293], ["H", 0.0, 0.8333, 0.3293], ["H", 1.0, 0.3333, 0.3293], ["Ga", 0.0005, 0.4984, 0.0009], ["Ga", 0.1667, 0.8376, 0.0058], ["Ga", 0.009, 0.0061, 0.996], ["Ga", 0.1648, 0.3296, 0.0021], ["Ga", 0.3363, 0.6695, 0.0033], ["Ga", 0.3357, 0.1663, 0.9991], ["Ga", 0.4904, 0.4916, 0.9973], ["Ga", 0.6708, 0.8348, 0.0016], ["Ga", 0.5008, 0.9996, 0.9986], ["Ga", 0.664, 0.3281, 0.9974], ["Ga", 0.8341, 0.6611, 0.9995], ["Ga", 0.8336, 0.1695, 0.001], ["N", 0.1654, 0.6682, 0.0133], ["N", 0.3369, 0.9991, 0.0139], ["N", 0.1703, 0.1654, 0.0136], ["N", 0.3313, 0.5004, 0.0136], ["N", 0.5021, 0.835, 0.0144], ["N", 0.5006, 0.3332, 0.0124], ["N", 0.6642, 0.6602, 0.0112], ["N", 0.8418, 0.0038, 0.0121], ["N", 0.6636, 0.164, 0.013], ["N", 0.8317, 0.4924, 0.0129], ["N", 0.9978, 0.8344, 0.0128], ["N", 0.0013, 0.336, 0.0152], ["Ga", 0.1659, 0.6656, 0.0542], ["Ga", 0.3359, 0.0018, 0.0539], ["Ga", 0.1669, 0.1656, 0.0531], ["Ga", 0.3335, 0.4992, 0.0536], ["Ga", 0.5009, 0.835, 0.0539], ["Ga", 0.5004, 0.3336, 0.0524], ["Ga", 0.6654, 0.6645, 0.0524], ["Ga", 0.8359, 0.0015, 0.0526], ["Ga", 0.666, 0.1668, 0.0528], ["Ga", 0.8321, 0.4976, 0.053], ["Ga", 0.998, 0.8342, 0.0534], ["Ga", 0.0001, 0.3335, 0.0542], ["N", 0.0, 0.5, 0.0666], ["N", 0.1667, 0.8333, 0.0666], ["N", 0.0, 0.0, 0.0666], ["N", 0.1667, 0.3333, 0.0666], ["N", 0.3333, 0.6667, 0.0666], ["N", 0.3333, 0.1667, 0.0666], ["N", 0.5, 0.5, 0.0666], ["N", 0.6667, 0.8333, 0.0666], ["N", 0.5, 0.0, 0.0666], ["N", 0.6667, 0.3333, 0.0666], ["N", 0.8333, 0.6667, 0.0666], ["N", 0.8333, 0.1667, 0.0666], ["Ga", 0.0, 0.5, 0.1068], ["Ga", 0.1667, 0.8333, 0.1068], ["Ga", 0.0, 0.0, 0.1068], ["Ga", 0.1667, 0.3333, 0.1068], ["Ga", 0.3333, 0.6667, 0.1068], ["Ga", 0.3333, 0.1667, 0.1068], ["Ga", 0.5, 0.5, 0.1068], ["Ga", 0.6667, 0.8333, 0.1068], ["Ga", 0.5, 0.0, 0.1068], ["Ga", 0.6667, 0.3333, 0.1068], ["Ga", 0.8333, 0.6667, 0.1068], ["Ga", 0.8333, 0.1667, 0.1068], ["N", 0.1667, 0.6667, 0.12], ["N", 0.3333, 1.0, 0.12], ["N", 0.1667, 0.1667, 0.12], ["N", 0.3333, 0.5, 0.12], ["N", 0.5, 0.8333, 0.12], ["N", 0.5, 0.3333, 0.12], ["N", 0.6667, 0.6667, 0.12], ["N", 0.8333, 1.0, 0.12], ["N", 0.6667, 0.1667, 0.12], ["N", 0.8333, 0.5, 0.12], ["N", 0.0, 0.8333, 0.12], ["N", 1.0, 0.3333, 0.12], ["Ga", 0.1667, 0.6667, 0.1603], ["Ga", 0.3333, 1.0, 0.1603], ["Ga", 0.1667, 0.1667, 0.1603], ["Ga", 0.3333, 0.5, 0.1603], ["Ga", 0.5, 0.8333, 0.1603], ["Ga", 0.5, 0.3333, 0.1603], ["Ga", 0.6667, 0.6667, 0.1603], ["Ga", 0.8333, 1.0, 0.1603], ["Ga", 0.6667, 0.1667, 0.1603], ["Ga", 0.8333, 0.5, 0.1603], ["Ga", 0.0, 0.8333, 0.1603], ["Ga", 1.0, 0.3333, 0.1603], ["N", 0.0, 0.5, 0.1734], ["N", 0.1667, 0.8333, 0.1734], ["N", 0.0, 0.0, 0.1734], ["N", 0.1667, 0.3333, 0.1734], ["N", 0.3333, 0.6667, 0.1734], ["N", 0.3333, 0.1667, 0.1734], ["N", 0.5, 0.5, 0.1734], ["N", 0.6667, 0.8333, 0.1734], ["N", 0.5, 0.0, 0.1734], ["N", 0.6667, 0.3333, 0.1734], ["N", 0.8333, 0.6667, 0.1734], ["N", 0.8333, 0.1667, 0.1734], ["Ga", 0.0, 0.5, 0.2137], ["Ga", 0.1667, 0.8333, 0.2137], ["Ga", 0.0, 0.0, 0.2137], ["Ga", 0.1667, 0.3333, 0.2137], ["Ga", 0.3333, 0.6667, 0.2137], ["Ga", 0.3333, 0.1667, 0.2137], ["Ga", 0.5, 0.5, 0.2137], ["Ga", 0.6667, 0.8333, 0.2137], ["Ga", 0.5, 0.0, 0.2137], ["Ga", 0.6667, 0.3333, 0.2137], ["Ga", 0.8333, 0.6667, 0.2137], ["Ga", 0.8333, 0.1667, 0.2137], ["N", 0.1667, 0.6667, 0.2269], ["N", 0.3333, 1.0, 0.2269], ["N", 0.1667, 0.1667, 0.2269], ["N", 0.3333, 0.5, 0.2269], ["N", 0.5, 0.8333, 0.2269], ["N", 0.5, 0.3333, 0.2269], ["N", 0.6667, 0.6667, 0.2269], ["N", 0.8333, 1.0, 0.2269], ["N", 0.6667, 0.1667, 0.2269], ["N", 0.8333, 0.5, 0.2269], ["N", 0.0, 0.8333, 0.2269], ["N", 1.0, 0.3333, 0.2269], ["H", 0.3333, 1.0, 0.2478], ["H", 0.1667, 0.1667, 0.2478], ["H", 0.3333, 0.5, 0.2478], ["H", 0.5, 0.8333, 0.2478], ["H", 0.6667, 0.6667, 0.2478], ["H", 0.6667, 0.1667, 0.2478], ["H", 0.8333, 0.5, 0.2478], ["H", 0.0, 0.8333, 0.2478], ["H", 1.0, 0.3333, 0.2478], ["O", 0.3891, 0.2073, 0.7103], ["O", 0.2641, 0.3726, 0.8418], ["O", 0.9547, 0.746, 0.9167], ["Si", 0.9418, 0.4368, 0.7492], ["Si", 0.3373, 0.4103, 0.9331], ["Ge", 0.2985, 0.54, 0.8354], ["Ge", 0.5969, 0.6039, 0.8527], ["O", 0.1998, 0.9618, 0.9161], ["O", 0.5312, 0.654, 0.6861], ["O", 0.0978, 0.7079, 0.6671], ["Si", 0.4273, 0.9664, 0.6737], ["Ge", 0.4979, 0.2671, 0.869], ["O", 0.6289, 0.1572, 0.7975], ["Ge", 0.3461, 0.3256, 0.7239], ["O", 0.5423, 0.7581, 0.634], ["O", 0.6563, 0.9922, 0.6027], ["O", 0.1969, 0.7504, 0.7757], ["Ge", 0.6396, 0.9384, 0.6383], ["Ge", 0.6098, 0.6292, 0.7145], ["O", 0.6701, 0.3627, 0.6159], ["O", 0.5346, 0.4522, 0.6605], ["O", 0.9245, 0.4395, 0.8765], ["O", 0.66, 0.7755, 0.735], ["O", 0.4715, 0.6503, 0.8445], ["O", 0.8167, 0.8536, 0.78], ["Si", 0.1742, 0.8378, 0.751], ["O", 0.4569, 0.4913, 0.9094], ["O", 0.7698, 0.4871, 0.9191], ["O", 0.5035, 0.2573, 0.9049], ["O", 0.8395, 0.5249, 0.663], ["O", 0.8396, 0.8745, 0.6058], ["O", 0.5154, 0.7775, 0.9173], ["Ge", 0.2059, 0.6988, 0.6922], ["O", 0.9828, 0.4858, 0.6135], ["Ge", 0.8999, 0.1227, 0.842], ["Ge", 0.928, 0.2008, 0.6412], ["O", 0.036, 0.9974, 0.9589], ["O", 0.704, 0.6755, 0.9374], ["O", 0.8749, 0.2554, 0.8271], ["O", 0.2494, 0.2499, 0.7537], ["O", 0.4927, 0.4816, 0.7336], ["O", 0.1931, 0.7808, 0.7218], ["Ge", 0.241, 0.6199, 0.7707], ["Ge", 0.6501, 0.3117, 0.9263], ["O", 0.0489, 0.5912, 0.8266], ["Ge", 0.5142, 0.3718, 0.6293], ["O", 0.8828, 0.6381, 0.9654], ["O", 0.8471, 0.269, 0.7546], ["O", 0.4153, 0.4446, 0.9627], ["Ge", 0.1949, 0.0818, 0.9402], ["Si", 0.2091, 0.6033, 0.9433], ["Ge", 0.5186, 0.8475, 0.9496], ["O", 0.3195, 0.1641, 0.8609], ["O", 0.376, 0.8044, 0.6804], ["O", 0.9735, 0.1944, 0.6058], ["O", 0.5279, 0.5189, 0.6121], ["O", 0.496, 0.9825, 0.9605], ["O", 0.8798, 0.146, 0.8769], ["O", 0.0048, 0.8803, 0.6448], ["O", 0.0911, 0.296, 0.655], ["Si", 0.5378, 0.6171, 0.6531], ["Si", 0.9625, 0.8542, 0.7804], ["O", 0.0665, 0.4949, 0.9623], ["O", 0.1141, 0.2875, 0.9661], ["Ge", 0.588, 0.6662, 0.9123], ["O", 0.1052, 0.4814, 0.7528], ["O", 0.8607, 0.6541, 0.6132], ["O", 0.6807, 0.7056, 0.8817], ["Si", 0.1136, 0.796, 0.9091], ["O", 0.8121, 0.0254, 0.6514], ["Ge", 0.2346, 0.207, 0.8353], ["Si", 0.5298, 0.2006, 0.7136], ["Si", 0.8519, 0.7753, 0.631], ["Ge", 0.915, 0.5767, 0.8055], ["O", 0.3547, 0.5245, 0.6486], ["O", 0.1663, 0.5272, 0.6924], ["O", 0.2552, 0.5022, 0.9295], ["O", 0.0504, 0.1097, 0.8374], ["O", 0.9171, 0.4833, 0.7187], ["O", 0.3238, 0.113, 0.9639], ["Ge", 0.5596, 0.8148, 0.7566], ["Si", 0.8257, 0.6347, 0.9348], ["O", 0.7218, 0.2156, 0.9119], ["O", 0.8497, 0.2323, 0.9657], ["O", 0.2835, 0.004, 0.7573], ["O", 0.7621, 0.4414, 0.82], ["O", 0.2977, 0.988, 0.664], ["O", 0.6187, 0.9911, 0.7506], ["Ge", 0.6713, 0.1569, 0.7631], ["O", 0.6526, 0.3183, 0.695], ["O", 0.554, 0.432, 0.8549], ["O", 0.2171, 0.5714, 0.863], ["O", 0.0735, 0.0153, 0.787], ["O", 0.6083, 0.2108, 0.8538], ["O", 0.3229, 0.1998, 0.8056], ["O", 0.3412, 0.7007, 0.9645], ["O", 0.7088, 0.6803, 0.825], ["Ge", 0.8394, 0.4311, 0.6348], ["O", 0.1138, 0.7476, 0.8775], ["O", 0.904, 0.5205, 0.7718], ["O", 0.5583, 0.7898, 0.7923], ["O", 0.0163, 0.8148, 0.7525], ["O", 0.7192, 0.7075, 0.6504], ["O", 0.3843, 0.6947, 0.7483], ["O", 0.9535, 0.7488, 0.8045], ["Ge", 0.7116, 0.8231, 0.809], ["O", 0.8161, 0.2681, 0.6454], ["Si", 0.0013, 0.319, 0.9523], ["Ge", 0.7198, 0.2675, 0.8251], ["Ge", 0.2283, 0.4343, 0.6734], ["O", 0.003, 0.3231, 0.9197], ["O", 0.577, 0.2204, 0.7455], ["Ge", 0.0691, 0.5869, 0.8619], ["O", 0.2446, 0.2458, 0.9245], ["O", 0.5405, 0.0121, 0.6491], ["O", 0.1748, 0.7076, 0.9269], ["O", 0.2078, 0.8429, 0.6146], ["O", 0.7608, 0.9627, 0.8314], ["O", 0.2635, 0.5506, 0.801], ["O", 0.7607, 0.6171, 0.7097], ["O", 0.2401, 0.334, 0.6993], ["Ge", 0.1499, 0.8563, 0.647], ["Ge", 0.2416, 0.119, 0.7746], ["O", 0.4996, 0.0536, 0.7011], ["Ge", 0.8785, 0.2832, 0.8941], ["Ge", 0.7906, 0.4869, 0.6975], ["O", 0.3776, 0.216, 0.6165], ["O", 0.6586, 0.851, 0.9651], ["O", 0.6204, 0.3063, 0.9611]]}, "definitions": "The barrier for holes is the channel's valence edge less the insulator's, and that for electrons is the insulator's conduction edge less the channel's. By our own rule, the glass's valence edge passes over one filled level for every 20 anions, which in oxides usually puts it 0.2 to 0.7 eV under the highest, and with nitrogen can put it further. Its conduction edge passes over up to as many empty levels that are spread over fewer than ten atoms.", "notes_on_the_results": {"known_limit": "Against 12 measured cases on GaN and SiC, ten of this method's conduction edges were within about 0.8 eV, as often high as low. MgO's was about 3 eV too low, and that of an oxide of Al and Ti 1.5 eV too high. So a change in the barrier for electrons between insulators was no better than predicting none. "}, "run_times": ["r²SCAN and HSE06 on the channel's crystal (4 atoms): 11 s on 16 vCPUs (Intel Xeon).", "melt, quench and vibrations of the glass with PET-MAD, 6 runs (111 atoms): 1,515 to 1,641 s each on 4 vCPUs (AMD EPYC).", "r²SCAN relaxation of the glass in the DFT code, 6 runs (111 atoms): 100 to 684 s each on 16 vCPUs (AMD EPYC).", "levels of the glass in the DFT code, once with HSE06 and twice with dielectric-dependent PBE0, 6 runs (111 atoms): 326 to 715 s each on 16 vCPUs (AMD EPYC, Intel Xeon).", "melt and quench of the insulator on the channel with PET-MAD, 10 runs (297 atoms): 781 to 1,289 s each on 16 vCPUs (AMD EPYC, Intel Xeon).", "r²SCAN relaxation of the stack in the DFT code, 10 runs (387 atoms): 376 to 726 s each on 16 vCPUs (AMD EPYC)."]}